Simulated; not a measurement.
{"property": "formation energy and charge levels of a defect in a 2D semiconductor or insulator", "host": "monolayer WSe₂ (2H)", "formula": "WSe2", "defect": "F on a site of Se beside a vacancy on a site of Se across the layer", "symbol": "F_Se–v_Se(across)", "series": ["Atoms on a site of Se, beside a vacancy on a site of Se across the layer, in monolayer WSe₂, with what is put in changing", "Monolayers with F on the site of an anion beside a vacancy on the site of an anion across the layer, with the host changing"], "method": "Plane-wave PAW DFT in our DFT code, on a free-standing monolayer that repeats only in its plane, with no symmetry and no vibrations. r²SCAN+rVV10 made 64 rough relaxations in a cell of 48 sites at one k-point, from different sites, remade bonds, random moves and net spins, and from the lowest neutral shapes among 120 relaxations in the learned potential PET-MAD and in another. r²SCAN+rVV10 relaxed the lowest few at each charge in the main cell of 108 sites at Γ, and HSE06, which has no dispersion here, relaxed the lowest few of those, and each charge's shape at the next. r²SCAN+rVV10 also tried HSE06's lowest. rev-vdW-DF2 relaxed only r²SCAN+rVV10's lowest, or failing that HSE06's. Each of these three functionals has its own lattice, which is held. Forces were brought under 0.025 eV/Å. The charges from −2 to +2 were tried. The screened hybrid is a single point on HSE06's structure. It is r²SCAN with a share of exact exchange that follows the sheet's calculated screening, from 6% at short range to 100% at long range. Spin–orbit coupling is only in the values that name it, which are single points with any moment along the normal. Each listed charge's lowest state in the main cell was tested by our DFT code's search for lower electronic states. A charged cell is corrected to a lone defect by our own form of the dielectric-slab correction (after Komsa and others, Phys. Rev. X 4, 031044), with r²SCAN+rVV10's static polarisabilities and the far atoms' potentials. The large cell has 243 sites.", "lab_check_and_known_error": "This kind missed its lab check for levels, sites and ionisation energies, and passed it for the type of doping. The levels were measured by tunnelling in Mo and W dichalcogenides on substrates, while these sheets are free, and are themselves uncertain by 0.1 to 0.35 eV. With spin–orbit shifts added, HSE06's one-electron levels missed 21 measured depths by 0.30 eV on average (14% of the gap, against a mark of 10%), mostly by being shallower, and ordered 87% of clearly different pairs rightly. Its charge transition levels missed 12 by 0.29 eV (15%), the screened hybrid's by 0.27 (14%), and both ordered only 55% rightly. HSE06 had the measured type of doping in 24 of 26 cases, and the site, shape or spin in 10 of 14, some of them measured on thicker crystals, and two hosts' ionisation energies missed by 3% on average. Before doubtful measurements were set aside those were 25 of 29, 10 of 15 and, for three hosts, 6%. No formation energy was checked against a measurement. In r²SCAN+rVV10, and mostly in Mo and W dichalcogenides, a cell about twice as large moved formation energies and levels by 0.02 eV on average (under 1% of the mean energy or gap), though a shallow carrier's can move by 0.2. In that functional VASP repeated 49 formation energies to 0.02 eV on average (0.7% of their mean size), and 99 levels to under 0.01 eV (0.3% of the gap). In 59 cases from across this kind, a search with three times the starts found an HSE06 state that was over 0.1 eV lower (4% of a typical gap) at 10 of 195 charges, by up to 0.85 eV, though at none in a Mo or W dichalcogenide.", "definitions": "A defect counts as named while its guests stay near their sites and no other atom leaves its own by most of a bond. Other defects of the same atoms, such as swaps, weren't searched in full. Charge transition levels are thermodynamic, between the lowest shapes and spins found at each charge, and include the weakly screened energy of charging a sheet in vacuum. Of the band gaps, only the screened hybrid's and G₀W₀'s have that energy too, so a level just beyond another method's edge (a negative depth) can be inside a free sheet's gap. The screened hybrid's depths can be a few tenths of an eV too large, as its gap is mostly wider than G₀W₀'s and lacks spin–orbit coupling. A substrate or a dielectric would narrow the gap, and make donors and acceptors shallower. A carrier spreads over the cell if its mean weight on the outer half of the atoms is over 60% of that on all. A charge that is only such a carrier isn't counted, and a method that doesn't hold a charge has no value for its levels. A defect that is positive at mid-gap acts as a donor, and one that is negative as an acceptor, while a neutral one may still be a deep trap. There two charges are given where a level lies within 0.1 eV, and a neutral defect's spread carrier counts as given up. The screening length is 2π times the in-plane polarisability. One-electron levels are Kohn–Sham eigenvalues above that method's valence band, aligned by the far atoms with no charge correction. They're among the ten bands on either side of the last filled one, less those that spread over the cell. Without spin or spin–orbit coupling each holds two electrons. HSE06's solid reservoirs have r²SCAN+rVV10's cells, which are scaled to its own minimum unless they hold layers, chains or molecules. In a limit that is rich in one of the host's elements, the monolayer sets the other's, and no further compound is considered. A method in which the monolayer is unstable against its elements has no such limits. Heights count from the bent sheet, and nearest atoms are in Å from the defect's middle, with z along the normal. Moments are Hirshfeld's. A small v is a vacancy.", "notes": ["At the charge +2, r²SCAN+rVV10 didn't hold a further hole at the defect.", "In HSE06 the level to the charge -2 lies well inside the conduction band, and isn't listed."], "host_values": {"lattice_constants_Å": {"HSE06": [3.287], "r²SCAN+rVV10": [3.299], "rev-vdW-DF2": [3.304]}, "bonds_in_HSE06_Å": {"W–Se": [2.52]}, "band_gap_eV": {"HSE06": 2.08, "screened hybrid": 2.58, "r²SCAN+rVV10": 1.7, "rev-vdW-DF2": 1.6, "r²SCAN+rVV10 with spin–orbit coupling": 1.41, "G₀W₀ from r²SCAN, on HSE06's structure": 2.35}, "valence_band_from_the_vacuum_eV": {"HSE06": -5.47, "screened hybrid": -5.77, "r²SCAN+rVV10": -5.34, "rev-vdW-DF2": -5.31, "r²SCAN+rVV10 with spin–orbit coupling": -5.09}, "static_screening_length_in_r²SCAN+rVV10_Å": 44.1, "formation_energy_eV_per_formula_unit": {"HSE06": -1.94, "r²SCAN+rVV10": -1.62, "rev-vdW-DF2": -1.48}}, "formation_energy_when_neutral_eV": {"from F₂ gas and solid Se (P3_121)": {"HSE06": 2.48, "r²SCAN+rVV10": 2.02, "rev-vdW-DF2": 1.94, "r²SCAN+rVV10 in the large cell": 2.0}, "on the two limits": "They are lower bounds, since a guest's own compounds with the host's elements may form first, which can raise them by several eV.", "W-rich, with F from F₂ gas": {"HSE06": 0.54, "r²SCAN+rVV10": 0.4, "rev-vdW-DF2": 0.46}, "Se-rich, with F from F₂ gas": {"HSE06": 2.48, "r²SCAN+rVV10": 2.02, "rev-vdW-DF2": 1.94}}, "energy_to_part_it_into_its_two_neutral_defects_eV": {"HSE06": 0.28, "r²SCAN+rVV10": 0.34, "rev-vdW-DF2": 0.33}, "charge_with_the_Fermi_level_at_mid_gap": {"HSE06": "0", "screened hybrid": "0", "r²SCAN+rVV10": "0", "rev-vdW-DF2": "0"}, "charges_stable_within_the_gap": {"HSE06": [1, 0, -1], "screened hybrid": [1, 0, -1]}, "charge_transition_levels": [{"transition": "(+1/0)", "from_the_vacuum_eV": {"HSE06": -4.73, "screened hybrid": -4.74, "r²SCAN+rVV10": -4.74, "rev-vdW-DF2": -4.75, "r²SCAN+rVV10 with spin–orbit coupling": -4.73, "r²SCAN+rVV10 in the large cell": -4.75}, "above_the_valence_band_eV": {"HSE06": 0.75, "screened hybrid": 1.02, "r²SCAN+rVV10": 0.6, "rev-vdW-DF2": 0.57, "r²SCAN+rVV10 with spin–orbit coupling": 0.36, "r²SCAN+rVV10 in the large cell": 0.59}, "below_the_conduction_band_eV": {"HSE06": 1.33, "screened hybrid": 1.55, "r²SCAN+rVV10": 1.1, "rev-vdW-DF2": 1.03, "r²SCAN+rVV10 with spin–orbit coupling": 1.05, "r²SCAN+rVV10 in the large cell": 1.11}}, {"transition": "(0/-1)", "from_the_vacuum_eV": {"HSE06": -3.75, "screened hybrid": -3.77, "r²SCAN+rVV10": -3.82, "rev-vdW-DF2": -3.95, "r²SCAN+rVV10 with spin–orbit coupling": -3.82, "r²SCAN+rVV10 in the large cell": -3.82}, "above_the_valence_band_eV": {"HSE06": 1.72, "screened hybrid": 1.99, "r²SCAN+rVV10": 1.52, "rev-vdW-DF2": 1.37, "r²SCAN+rVV10 with spin–orbit coupling": 1.27, "r²SCAN+rVV10 in the large cell": 1.52}, "below_the_conduction_band_eV": {"HSE06": 0.35, "screened hybrid": 0.58, "r²SCAN+rVV10": 0.18, "rev-vdW-DF2": 0.23, "r²SCAN+rVV10 with spin–orbit coupling": 0.14, "r²SCAN+rVV10 in the large cell": 0.18}}], "agreement_of_the_methods": "HSE06, r²SCAN+rVV10 and rev-vdW-DF2 agree on the sign of the formation energy from the elements, and span 0.54 eV, or 22% of the largest. HSE06, screened hybrid, r²SCAN+rVV10 and rev-vdW-DF2 agree on its charge at mid-gap. From the vacuum, the 4 functionals' (+1/0) levels span 0.02 eV, or 1% of HSE06's gap. From the vacuum, the 4 functionals' (0/-1) levels span 0.20 eV, or 10% of HSE06's gap.", "states": [{"charge": 1, "method": "HSE06", "net_spin_μB": 0, "structure": "One F lies 0.30 Å inwards from a site of Se, with 3 W at 2.18 Å. A site of Se is empty, and around it W–W is 2.96 Å, against 3.29 Å in the perfect sheet. The two sites are 3.32 Å apart, one above the other.", "Bader_charges_e": ["F -0.73"], "one_electron_levels_in_the_gap_eV": {"HSE06": ["1.45 (×2): empty, 67% on W, 31% on Se", "1.85: empty, 64% on W, 26% on Se, 10% on F"], "r²SCAN+rVV10 with spin–orbit coupling": ["0.74 (×2): empty", "0.96 (×2): empty", "1.13 (×2): empty"]}, "charge_correction_eV": 0.73, "nearest_atoms": ["F 0.00 0.00 1.39", "W 0.00 -1.71 0.03", "W -1.48 0.85 0.03", "W 1.48 0.85 0.03", "Se -1.60 2.73 -1.63", "Se -3.16 0.02 -1.63", "Se 1.57 -2.75 -1.63", "Se 1.60 2.73 -1.63", "Se -1.57 -2.75 -1.63", "Se 3.17 0.02 -1.63", "Se -1.62 2.76 1.68", "Se 1.62 2.76 1.68", "Se 1.58 -2.78 1.68", "Se 3.20 0.02 1.68", "Se -3.20 0.02 1.68", "Se -1.58 -2.78 1.68"]}, {"charge": 0, "method": "HSE06", "net_spin_μB": 1, "structure": "One F lies 0.30 Å inwards from a site of Se, with 3 W at 2.17 and 2.19 (×2) Å. A site of Se is empty, and around it W–W is 2.91 (×2) and 3.11 Å, against 3.29 Å in the perfect sheet. The two sites are 3.32 Å apart, one above the other. Of the host's atoms, these have drawn together: W–W from 3.29 to 2.91 Å (×2).", "largest_moments_μB": ["W 0.43", "W 0.42", "W -0.07"], "Bader_charges_e": ["F -0.74"], "one_electron_levels_in_the_gap_eV": {"HSE06": ["0.73: up, filled, 67% on W, 32% on Se", "1.89: up, empty, 72% on W, 27% on Se", "1.99: up, empty, 69% on W, 24% on Se, 7% on F", "1.73: down, empty, 66% on W, 33% on Se", "1.96: down, empty, 73% on W, 26% on Se", "2.03: down, empty, 71% on W, 25% on Se"], "r²SCAN+rVV10 with spin–orbit coupling": ["0.58: filled", "1.04: empty", "1.24: empty", "1.28: empty", "1.32: empty", "1.38: empty"]}, "nearest_atoms": ["F -0.01 -0.01 1.39", "W 1.44 0.83 0.01", "W 0.09 -1.74 0.06", "W -1.46 0.95 0.05", "Se -3.14 0.05 -1.61", "Se -1.53 -2.74 -1.61", "Se 3.16 0.00 -1.63", "Se 1.58 2.73 -1.63", "Se 3.19 0.02 1.67", "Se 1.61 2.75 1.67", "Se -1.60 2.77 -1.64", "Se 1.60 -2.77 -1.64", "Se -1.57 -2.78 1.68", "Se -3.20 0.03 1.68", "Se -1.62 2.81 1.71", "Se 1.62 -2.81 1.71"]}, {"charge": -1, "method": "HSE06", "net_spin_μB": 0, "structure": "One F lies 0.28 Å inwards from a site of Se, with 3 W at 2.16 and 2.21 (×2) Å. A site of Se is empty, and around it W–W is 2.81, 2.84 and 3.22 Å, against 3.29 Å in the perfect sheet. The two sites are 3.32 Å apart, one above the other. Of the host's atoms, these have drawn together: W–W from 3.29 to 2.81 Å and W–W from 3.29 to 2.84 Å.", "Bader_charges_e": ["F -0.74"], "one_electron_levels_in_the_gap_eV": {"HSE06": ["1.02: up, filled, 66% on W, 33% on Se", "1.02: down, filled, 66% on W, 33% on Se"], "r²SCAN+rVV10 with spin–orbit coupling": ["0.78 (×2): filled", "1.34 (×2): empty"]}, "charge_correction_eV": 0.75, "nearest_atoms": ["F -0.02 0.00 1.40", "W 1.38 0.83 -0.01", "W -1.43 1.02 0.06", "W 0.21 -1.75 0.07", "Se -1.47 -2.73 -1.58", "Se 3.14 -0.02 -1.62", "Se -3.11 0.07 -1.59", "Se 1.56 2.74 -1.64", "Se 3.18 0.00 1.65", "Se -1.53 -2.77 1.67", "Se -3.17 0.04 1.67", "Se 1.61 2.75 1.67", "Se -1.59 2.80 -1.66", "Se 1.64 -2.80 -1.66", "Se -1.62 2.84 1.73", "Se 1.67 -2.85 1.74"], "next_states_found": [{"higher_by_eV": {"HSE06": 0.0}, "net_spin_μB": 0, "structure": "One F lies 0.29 Å inwards and 0.07 Å sideways from a site of Se, with 3 W at 2.16 and 2.21 (×2) Å. A site of Se is empty, and around it W–W is 2.71 and 3.09 (×2) Å, against 3.29 Å in the perfect sheet. The two sites are 3.32 Å apart, one above the other. Of the host's atoms, these have drawn together: W–W from 3.29 to 2.71 Å."}, {"higher_by_eV": {"HSE06": 0.17}, "net_spin_μB": 2, "structure": "One F lies 0.07 Å inwards and 0.39 Å sideways from a site of Se, with 2 W at 2.12 and 2.18 Å. From it, that site's other neighbours are 1 W at 2.75 Å. A site of Se is empty, and around it W–W is 2.85 (×2) and 3.19 Å, against 3.29 Å in the perfect sheet. The two sites are 3.32 Å apart, one above the other. Of the host's atoms, these have drawn together: W–W from 3.29 to 2.85 Å and W–W from 3.29 to 2.86 Å."}]}], "run_times": ["r²SCAN+rVV10 single point in our DFT code (48 atoms): 18 s on 4 vCPUs (AMD EPYC).", "r²SCAN+rVV10 rough relaxations of the search, up to eight in turn, in our DFT code, 15 runs (47 atoms): 94 to 4,826 s each on 4 vCPUs (AMD EPYC, Intel Xeon).", "relaxations with a learned potential, and not DFT (47 atoms): 9 s on one shared H100.", "relaxations with the learned potential PET-MAD, and not DFT (47 atoms): 73 s on 16 vCPUs (AMD EPYC).", "r²SCAN+rVV10 single point in our DFT code, 6 runs (107 to 108 atoms): 47 to 142 s each on 16 vCPUs (AMD EPYC, Intel Xeon).", "r²SCAN+rVV10 relaxation in our DFT code, 9 runs (107 atoms): 92 to 832 s each on 16 vCPUs (AMD EPYC, Intel Xeon).", "HSE06 single point in our DFT code (108 atoms): 17 s on one H200.", "HSE06 relaxation in our DFT code, 9 runs (107 atoms): 23 to 79 s each on one H100.", "HSE06 search for a lower electronic state in our DFT code, 5 runs (107 atoms): 55 to 96 s each on one H100.", "r²SCAN+rVV10 search for a lower electronic state in our DFT code, 5 runs (107 atoms): 416 to 1,365 s each on 16 vCPUs (AMD EPYC, Intel Xeon).", "screened hybrid single point in our DFT code (108 atoms): 36 s on one H200.", "screened hybrid single point with a search for a lower electronic state in our DFT code, 4 runs (107 atoms): 51 to 176 s each on one H100.", "rev-vdW-DF2 single point in our DFT code (108 atoms): 42 s on 16 vCPUs (AMD EPYC).", "rev-vdW-DF2 relaxation with a search for a lower electronic state in our DFT code, 4 runs (107 atoms): 56 to 673 s each on 16 vCPUs (AMD EPYC, Intel Xeon).", "r²SCAN+rVV10 spin–orbit single point in our DFT code (108 atoms): 15 s on one H200.", "r²SCAN+rVV10 spin–orbit single point with a search for a lower electronic state in our DFT code, 4 runs (107 atoms): 28 to 64 s each on one H100.", "r²SCAN+rVV10 single point in our DFT code (243 atoms): 18 s on one H200.", "r²SCAN+rVV10 relaxation in our DFT code, 4 runs (242 atoms): 24 to 53 s each on one H100."]}